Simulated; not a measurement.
{"formula": "Y2AuZn4Ga3", "space_group": "P-4m2", "property": "relaxed structure and formation energy", "method": {"name": "r²SCAN", "program": "dft", "known_error": "On alloys and other crystals with few anions or none in our tests, it missed measured formation enthalpies by 0.05 eV per atom and volumes by 1.5% on average. Its competing phases and elements may have used any of our builds. Put on one zero, their energies agreed within 0.13 meV per atom in nine of ten, but about one magnetic run in fifty ended in another state."}, "notes": ["A learned potential took the relaxation's first steps, and DFT finished it. No distortion of lower symmetry was looked for, except any that an order of spins or orbitals brings, so the crystal may be unstable against one.", "The values with spin–orbit coupling rest on a further run, with no atom moved. All the others leave it out.", "The hull is built from a list of measured and predicted phases of these elements, in the same method. Most of those were relaxed by a learned potential and then loosely by DFT, which in a few left the potential's cell as it was.", "In our tests the cohesive energies of 22 transition metals missed by 0.4 eV per atom on average, and a compound carries its elements' errors in proportion.", "The states at the Fermi level are averaged over about 0.1 eV.", "A label such as Zn1 counts that element's sites, in the structure's order.", "The formation energy is relative to hcp Y (ferromagnetic in r²SCAN, unlike the real metal; the moments lower that metal by about 40 meV per Y atom), fcc Au, hcp Zn and α-Ga.", "Our list of phases has no other structure of this formula, so none was compared."], "structure": {"cell": {"a": 4.133, "c": 10.659}, "sites": [["Y", "2g", 0, 0.5, 0.2533], ["Au", "1a", 0, 0, 0], ["Zn", "1c", 0.5, 0.5, 0.5], ["Zn", "1d", 0, 0, 0.5], ["Zn", "2g", 0, 0.5, 0.8591], ["Ga", "1b", 0.5, 0.5, 0], ["Ga", "2g", 0, 0.5, 0.636]], "relaxed_in": "r²SCAN", "before_relaxation": {"source": "a calculated one from the Alexandria database", "space_group": "P-4m2", "cell": {"a": 4.181, "c": 10.746}, "sites": [["Y", "2g", 0, 0.5, 0.254], ["Au", "1a", 0, 0, 0], ["Zn", "1c", 0.5, 0.5, 0.5], ["Zn", "1d", 0, 0, 0.5], ["Zn", "2g", 0, 0.5, 0.8589], ["Ga", "1b", 0.5, 0.5, 0], ["Ga", "2g", 0, 0.5, 0.6358]]}}, "values": {"formation_energy_eV_per_atom": -0.518, "energy_above_hull_meV_per_atom": 35, "cohesive_energy_eV_per_atom": 3.13, "band_gap_eV": 0.0, "states_at_fermi_level_per_eV_per_atom": 0.31, "unenhanced_sommerfeld_coefficient_mJ_per_K2_per_mol_of_atoms": 0.72, "density_g_per_cm3": 7.71, "volume_Å3_per_atom": 18.21, "magnetic_order": "none", "formation_energy_with_spin_orbit_eV_per_atom": -0.524, "band_gap_with_spin_orbit_eV": 0.0, "states_at_fermi_level_with_spin_orbit_per_eV_per_atom": 0.31, "dimensions_of_bonding": 3, "is_polar": false, "nearest_neighbours_Å": {"Zn–Ga": 2.38, "Au–Zn": 2.55, "Y–Ga": 3.15}, "neighbours": {"Y": "6 Ga (4 at 3.15 and 2 at 3.40 Å), 8 Zn (4 at 3.16 and 4 at 3.34 Å) and 2 Au at 3.40 Å", "Au": "4 Zn at 2.55 Å, 4 Ga at 2.92 Å and 4 Y at 3.40 Å [distorted cuboctahedron]", "Zn1 and Zn2": "4 Ga at 2.52 Å, 4 Zn at 2.92 Å and 4 Y at 3.34 Å [distorted cuboctahedron]", "Zn3": "3 Ga (1 at 2.38 and 2 at 2.55 Å), 2 Au at 2.55 Å and 4 Y at 3.16 Å", "Ga1": "4 Zn at 2.55 Å, 4 Au at 2.92 Å and 4 Y at 3.40 Å [distorted cuboctahedron]", "Ga2": "5 Zn (1 at 2.38 and 4 at 2.52 Å) and 4 Y at 3.15 Å"}, "lowest_mixture_of_other_formulas": [{"formula": "YZn2Ga2", "space_group": "I4/mmm", "share_of_atoms": 0.569, "formation_energy_eV_per_atom": -0.524, "structure_is_by_analogy": true}, {"formula": "YAuGa", "space_group": "Imm2", "share_of_atoms": 0.217, "formation_energy_eV_per_atom": -0.921, "structure_is_by_analogy": true}, {"formula": "Y2AuZn16", "space_group": "R3m", "share_of_atoms": 0.131, "formation_energy_eV_per_atom": -0.306, "structure_is_from": "Alexandria"}, {"formula": "AuZn3", "space_group": "Pm-3n", "share_of_atoms": 0.083, "formation_energy_eV_per_atom": -0.18, "structure_is_from": "the Materials Project"}], "energy_above_that_mixture_meV_per_atom": 35}, "notes_on_the_results": {"notes": ["No lower state came from starting with parallel or opposed spins."]}, "run_times": {"relaxation_and_ground_state": ["The learned potential PET-MAD, first guess at the structure, which DFT may not use (10 atoms): 10 s on 4 vCPUs (Intel Xeon).", "r²SCAN single point, 8 runs (10 atoms): from 9 s (196 k-points, light settings) to 30 s (196 k-points, spin-polarised, light settings) on 4 vCPUs (AMD EPYC), summing to 2.4 min.", "r²SCAN single point, 4 runs (20 atoms, spin-polarised, light settings): from 16 s (98 k-points) to 22 s (108 k-points) on 16 vCPUs (AMD EPYC), summing to 75 s.", "r²SCAN relaxation (10 atoms, 200 k-points, 5 steps): 22 s on 4 vCPUs (AMD EPYC).", "r²SCAN single point with band energies (10 atoms, 256 k-points, bands at 126 k-points): 13 s on 16 vCPUs (AMD EPYC).", "r²SCAN single point with density of states (10 atoms, 147 k-points, 1,176-point k-mesh for the density of states): 23 s on 4 vCPUs (AMD EPYC).", "r²SCAN+SOC single point with density of states (10 atoms, 147 k-points, 1,176-point k-mesh for the density of states): 76 s on 16 vCPUs (Intel Xeon).", "Together these used 57 vCPU-minutes."]}}